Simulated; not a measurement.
{"formula": "CaLa8Co4", "space_group": "C2/m", "property": "magnetic ground state among collinear orders", "method": {"name": "r²SCAN", "program": "dft", "known_error": "On metals of V to Ni other than oxides and halides in our tests, it told rightly whether a magnet has a net moment or is an antiferromagnet in 82 of 96, made strong magnets' net moments 14% too large on average, and gave moments to 13 of 22 that have no magnetic order. Its competing phases and elements may have used any of our builds. Put on one zero, their energies agreed within 0.13 meV per atom in nine of ten, but about one magnetic run in fifty ended in another state."}, "notes": ["r²SCAN puts the magnetic metals Cr, Fe and Co too low in energy beside many of their compounds, so one that has been made can seem unstable, most of all where that element is among its competing phases."], "values": {"magnetic_order": "none", "kind_of_order_is_decided_in_this_method": true, "net_moment_μB_per_formula_unit": 0.0}, "structure": {"cell": {"a": 20.121, "b": 4.048, "c": 13.932, "beta": 132.91}, "sites": [["Ca", "2a", 0, 0, 0], ["La", "4i", 0.0507, 0, 0.7358], ["La", "4i", 0.2875, 0, 0.9265], ["La", "4i", 0.3462, 0, 0.6498], ["La", "4i", 0.353, 0, 0.4037], ["Co", "4i", 0.1444, 0, 0.4715], ["Co", "4i", 0.3365, 0, 0.1828]], "relaxed_in": "r²SCAN", "starting_structure": "a calculated one from the Alexandria database"}, "ground_state": {"method": "r²SCAN", "program": "dft", "energy_above_hull_meV_per_atom": 82}, "notes_on_the_results": {"notes": ["No lower state came from starting with parallel spins. The first, coarse run had moments, which died in the relaxation."]}}